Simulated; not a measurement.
{"formula": "GeNb(PO4)3", "space_group": "R3c", "property": "infrared spectrum", "method": {"name": "r²SCAN, from the harmonic vibrations at Γ and the Born charges", "program": "dft", "known_error": "In our tests of r²SCAN on 200 measured infrared and Raman lines of 41 crystals, half of the frequencies were within 1.6% and nine in ten within 7%, soft ones worst, but no intensity was compared with a measurement."}, "notes": ["By symmetry, the optical modes are 16A1 + 33E, seen in both Raman and infrared spectra; and 17A2, seen in neither.", "Only a few kinds of bond are examined in naming a mode's motion, so it may also stretch others.", "The lines are at their harmonic, transverse frequencies, and a negative one is imaginary. Stability away from Γ wasn't calculated. Intensities are areas, averaged over directions and for a mole of the formula as it's written. A relative one has the largest as 100, and is null where symmetry forbids the line. Brackets give the direction of the field that is absorbed. Only the main shares of the kinetic energy are given.", "The remaining notes are on the crystal's structure and ground state.", "In a wide-gap oxide of Ti, V, Nb, Ta, Mo or W, the gap in r²SCAN is typically 0 to 15% below the measured edge of absorption, by our tests."], "caution": "Some of these results are doubtful; see the notes after them.", "structure": {"cell": {"a": 8.474, "c": 21.699}, "sites": [["Ge", "6a", 0, 0, -0.0007], ["Nb", "6a", 0, 0, 0.2169], ["P", "18b", 0.0231, 0.2924, 0.104], ["O", "18b", 0.0166, 0.2045, 0.7625], ["O", "18b", 0.0523, 0.2049, 0.0472], ["O", "18b", 0.1606, 0.4732, 0.828], ["O", "18b", 0.193, 0.4747, 0.1131]], "relaxed_in": "r²SCAN", "starting_structure": "a calculated one from the Materials Project"}, "values": {"infrared_active_lines": 49, "strongest_line_cm-1": null, "as_calculated_for_the_unstable_structure": {"strongest_line_cm-1": 927, "its_intensity_km_per_mol": 4516, "total_intensity_km_per_mol": 22627, "highest_polar_longitudinal_frequency_cm-1": 1278, "lines": [{"frequency_cm-1": -41, "symmetry": "A2", "relative_intensity": null, "raman_active": false, "kinetic_energy": "O 97%", "motion": "turns PO₄ groups"}, {"frequency_cm-1": 1, "symmetry": "E (⊥ c)", "relative_intensity": 0, "raman_active": true, "kinetic_energy": "O 90%", "motion": "turns PO₄ groups"}, {"frequency_cm-1": 115, "symmetry": "E (⊥ c)", "relative_intensity": 0, "raman_active": true, "kinetic_energy": "O 86%", "motion": "turns PO₄ groups"}, {"frequency_cm-1": 119, "symmetry": "A1 (∥ c)", "relative_intensity": 0, "raman_active": true, "kinetic_energy": "O 77%", "motion": "turns PO₄ groups"}, {"frequency_cm-1": 129, "symmetry": "E (⊥ c)", "relative_intensity": 0, "raman_active": true, "kinetic_energy": "O 86%", "motion": "turns PO₄ groups"}, {"frequency_cm-1": 154, "symmetry": "A1 (∥ c)", "relative_intensity": 0, "raman_active": true, "kinetic_energy": "O 62%, P 18%", "motion": "shifts PO₄ groups"}, {"frequency_cm-1": 164, "symmetry": "E (⊥ c)", "relative_intensity": 0, "raman_active": true, "kinetic_energy": "O 47%, Nb 18%, P 18%"}, {"frequency_cm-1": 173, "symmetry": "A2", "relative_intensity": null, "raman_active": false, "kinetic_energy": "O 31%, Nb 24%, P 23%"}, {"frequency_cm-1": 178, "symmetry": "A1 (∥ c)", "relative_intensity": 0, "raman_active": true, "kinetic_energy": "O 78%", "motion": "turns PO₄ groups"}, {"frequency_cm-1": 180, "symmetry": "E (⊥ c)", "relative_intensity": 3, "raman_active": true, "kinetic_energy": "Nb 44%, O 34%, P 20%"}, {"frequency_cm-1": 192, "symmetry": "A2", "relative_intensity": null, "raman_active": false, "kinetic_energy": "O 86%", "motion": "turns PO₄ groups"}, {"frequency_cm-1": 195, "symmetry": "E (⊥ c)", "relative_intensity": 0, "raman_active": true, "kinetic_energy": "O 52%, Ge 26%, P 16%"}, {"frequency_cm-1": 207, "symmetry": "A1 (∥ c)", "relative_intensity": 0, "raman_active": true, "kinetic_energy": "O 70%, P 15%"}, {"frequency_cm-1": 218, "symmetry": "E (⊥ c)", "relative_intensity": 1, "raman_active": true, "kinetic_energy": "O 76%", "motion": "turns PO₄ groups"}, {"frequency_cm-1": 220, "symmetry": "A2", "relative_intensity": null, "raman_active": false, "kinetic_energy": "O 76%"}, {"frequency_cm-1": 247, "symmetry": "E (⊥ c)", "relative_intensity": 4, "raman_active": true, "kinetic_energy": "O 77%"}, {"frequency_cm-1": 267, "symmetry": "A2", "relative_intensity": null, "raman_active": false, "kinetic_energy": "O 55%, Ge 21%, Nb 20%"}, {"frequency_cm-1": 271, "symmetry": "E (⊥ c)", "relative_intensity": 0, "raman_active": true, "kinetic_energy": "O 66%, Ge 26%"}, {"frequency_cm-1": 275, "symmetry": "A1 (∥ c)", "relative_intensity": 22, "raman_active": true, "kinetic_energy": "O 64%, Nb 19%"}, {"frequency_cm-1": 280, "symmetry": "E (⊥ c)", "relative_intensity": 11, "raman_active": true, "kinetic_energy": "O 78%", "motion": "turns PO₄ groups"}, {"frequency_cm-1": 282, "symmetry": "A2", "relative_intensity": null, "raman_active": false, "kinetic_energy": "O 66%, Ge 19%"}, {"frequency_cm-1": 299, "symmetry": "E (⊥ c)", "relative_intensity": 6, "raman_active": true, "kinetic_energy": "O 81%"}, {"frequency_cm-1": 317, "symmetry": "E (⊥ c)", "relative_intensity": 0, "raman_active": true, "kinetic_energy": "O 74%"}, {"frequency_cm-1": 321, "symmetry": "E (⊥ c)", "relative_intensity": 13, "raman_active": true, "kinetic_energy": "O 63%, Nb 32%"}, {"frequency_cm-1": 324, "symmetry": "A2", "relative_intensity": null, "raman_active": false, "kinetic_energy": "O 68%, Nb 17%"}, {"frequency_cm-1": 324, "symmetry": "A1 (∥ c)", "relative_intensity": 5, "raman_active": true, "kinetic_energy": "O 85%"}, {"frequency_cm-1": 341, "symmetry": "E (⊥ c)", "relative_intensity": 45, "raman_active": true, "kinetic_energy": "O 78%"}, {"frequency_cm-1": 366, "symmetry": "A1 (∥ c)", "relative_intensity": 13, "raman_active": true, "kinetic_energy": "O 82%, Ge 17%"}, {"frequency_cm-1": 371, "symmetry": "E (⊥ c)", "relative_intensity": 5, "raman_active": true, "kinetic_energy": "O 95%", "motion": "bends PO₄ groups"}, {"frequency_cm-1": 384, "symmetry": "A2", "relative_intensity": null, "raman_active": false, "kinetic_energy": "O 85%", "motion": "shifts PO₄ groups"}, {"frequency_cm-1": 394, "symmetry": "E (⊥ c)", "relative_intensity": 5, "raman_active": true, "kinetic_energy": "O 77%, Ge 16%"}, {"frequency_cm-1": 416, "symmetry": "E (⊥ c)", "relative_intensity": 0, "raman_active": true, "kinetic_energy": "O 93%", "motion": "bends PO₄ groups"}, {"frequency_cm-1": 425, "symmetry": "E (⊥ c)", "relative_intensity": 0, "raman_active": true, "kinetic_energy": "O 93%", "motion": "bends PO₄ groups"}, {"frequency_cm-1": 426, "symmetry": "A1 (∥ c)", "relative_intensity": 2, "raman_active": true, "kinetic_energy": "O 94%", "motion": "bends PO₄ groups"}, {"frequency_cm-1": 449, "symmetry": "A2", "relative_intensity": null, "raman_active": false, "kinetic_energy": "O 88%", "motion": "bends PO₄ groups"}, {"frequency_cm-1": 450, "symmetry": "A1 (∥ c)", "relative_intensity": 0, "raman_active": true, "kinetic_energy": "O 93%", "motion": "bends PO₄ groups"}, {"frequency_cm-1": 450, "symmetry": "E (⊥ c)", "relative_intensity": 0, "raman_active": true, "kinetic_energy": "O 95%", "motion": "bends PO₄ groups"}, {"frequency_cm-1": 461, "symmetry": "A2", "relative_intensity": null, "raman_active": false, "kinetic_energy": "O 81%", "motion": "bends PO₄ groups"}, {"frequency_cm-1": 527, "symmetry": "E (⊥ c)", "relative_intensity": 0, "raman_active": true, "kinetic_energy": "O 61%, P 37%", "motion": "bends PO₄ groups"}, {"frequency_cm-1": 557, "symmetry": "E (⊥ c)", "relative_intensity": 0, "raman_active": true, "kinetic_energy": "P 53%, O 45%", "motion": "bends PO₄ groups"}, {"frequency_cm-1": 558, "symmetry": "A1 (∥ c)", "relative_intensity": 0, "raman_active": true, "kinetic_energy": "O 45%, P 44%", "motion": "bends PO₄ groups"}, {"frequency_cm-1": 564, "symmetry": "A2", "relative_intensity": null, "raman_active": false, "kinetic_energy": "O 55%, P 45%", "motion": "bends PO₄ groups"}, {"frequency_cm-1": 568, "symmetry": "E (⊥ c)", "relative_intensity": 1, "raman_active": true, "kinetic_energy": "O 55%, P 38%", "motion": "bends PO₄ groups"}, {"frequency_cm-1": 582, "symmetry": "A2", "relative_intensity": null, "raman_active": false, "kinetic_energy": "O 51%, P 49%", "motion": "bends PO₄ groups"}, {"frequency_cm-1": 599, "symmetry": "A1 (∥ c)", "relative_intensity": 1, "raman_active": true, "kinetic_energy": "O 52%, P 35%", "motion": "bends PO₄ groups"}, {"frequency_cm-1": 603, "symmetry": "E (⊥ c)", "relative_intensity": 0, "raman_active": true, "kinetic_energy": "O 47%, P 38%", "motion": "bends PO₄ groups"}, {"frequency_cm-1": 629, "symmetry": "A1 (∥ c)", "relative_intensity": 5, "raman_active": true, "kinetic_energy": "O 58%, P 42%", "motion": "bends PO₄ groups"}, {"frequency_cm-1": 636, "symmetry": "E (⊥ c)", "relative_intensity": 0, "raman_active": true, "kinetic_energy": "O 59%, P 38%", "motion": "bends PO₄ groups"}, {"frequency_cm-1": 668, "symmetry": "E (⊥ c)", "relative_intensity": 2, "raman_active": true, "kinetic_energy": "O 60%, P 32%", "motion": "bends PO₄ groups"}, {"frequency_cm-1": 676, "symmetry": "A2", "relative_intensity": null, "raman_active": false, "kinetic_energy": "O 59%, P 31%", "motion": "bends PO₄ groups"}, {"frequency_cm-1": 927, "symmetry": "E (⊥ c)", "relative_intensity": 100, "raman_active": true, "kinetic_energy": "O 67%, P 33%", "motion": "stretches P–O antisymmetrically"}, {"frequency_cm-1": 937, "symmetry": "A1 (∥ c)", "relative_intensity": 64, "raman_active": true, "kinetic_energy": "O 65%, P 35%", "motion": "stretches P–O antisymmetrically"}, {"frequency_cm-1": 941, "symmetry": "E (⊥ c)", "relative_intensity": 41, "raman_active": true, "kinetic_energy": "O 72%, P 28%", "motion": "stretches P–O antisymmetrically"}, {"frequency_cm-1": 1038, "symmetry": "E (⊥ c)", "relative_intensity": 18, "raman_active": true, "kinetic_energy": "O 70%, P 30%", "motion": "stretches P–O antisymmetrically"}, {"frequency_cm-1": 1044, "symmetry": "A2", "relative_intensity": null, "raman_active": false, "kinetic_energy": "O 76%, P 23%", "motion": "stretches P–O"}, {"frequency_cm-1": 1054, "symmetry": "E (⊥ c)", "relative_intensity": 5, "raman_active": true, "kinetic_energy": "O 63%, P 37%", "motion": "stretches P–O antisymmetrically"}, {"frequency_cm-1": 1072, "symmetry": "E (⊥ c)", "relative_intensity": 4, "raman_active": true, "kinetic_energy": "O 77%, P 22%", "motion": "stretches P–O"}, {"frequency_cm-1": 1089, "symmetry": "E (⊥ c)", "relative_intensity": 13, "raman_active": true, "kinetic_energy": "O 90%", "motion": "stretches P–O"}, {"frequency_cm-1": 1105, "symmetry": "A1 (∥ c)", "relative_intensity": 18, "raman_active": true, "kinetic_energy": "O 78%, P 21%", "motion": "stretches P–O"}, {"frequency_cm-1": 1121, "symmetry": "A2", "relative_intensity": null, "raman_active": false, "kinetic_energy": "O 87%", "motion": "stretches P–O"}, {"frequency_cm-1": 1125, "symmetry": "E (⊥ c)", "relative_intensity": 14, "raman_active": true, "kinetic_energy": "O 83%, P 17%", "motion": "stretches P–O"}, {"frequency_cm-1": 1137, "symmetry": "E (⊥ c)", "relative_intensity": 50, "raman_active": true, "kinetic_energy": "O 67%, P 33%", "motion": "stretches P–O antisymmetrically"}, {"frequency_cm-1": 1153, "symmetry": "A1 (∥ c)", "relative_intensity": 23, "raman_active": true, "kinetic_energy": "O 84%, P 16%", "motion": "stretches P–O"}, {"frequency_cm-1": 1224, "symmetry": "A2", "relative_intensity": null, "raman_active": false, "kinetic_energy": "O 72%, P 28%", "motion": "stretches P–O antisymmetrically"}, {"frequency_cm-1": 1259, "symmetry": "A1 (∥ c)", "relative_intensity": 3, "raman_active": true, "kinetic_energy": "O 71%, P 29%", "motion": "stretches P–O antisymmetrically"}, {"frequency_cm-1": 1289, "symmetry": "A2", "relative_intensity": null, "raman_active": false, "kinetic_energy": "O 67%, P 33%", "motion": "stretches P–O antisymmetrically"}]}}, "ground_state": {"method": "r²SCAN", "program": "dft", "energy_above_hull_meV_per_atom": 1, "magnetic_order": "none"}, "notes_on_the_results": {"notes": ["No line or strength counts as a value, since the structure is unstable.", "The Born charges, as means over directions and each element's atoms, are 4.67 for Ge, 6.97 for Nb, 4.43 for P and −2.08 for O. A line's dipole needn't follow from the mean Born charges, since their principal values run from 3.42 to 5.69 for P and from −5.17 to −0.94 for O.", "An imaginary frequency means that in r²SCAN the crystal would distort along that vibration. Moving the atoms along the vibration at 41i cm⁻¹ would lower the space group to R3.", "The polar mode at 1 cm⁻¹ is so soft that a small error in the forces would move it far."]}, "run_times": {"this_property": ["r²SCAN DFPT Γ-point phonons, permittivity and Born charges with their ground state (34 atoms, 3×3×3 k-mesh, further k-points of its own for the field's response): 66 s on 16 vCPUs (AMD EPYC)."]}}